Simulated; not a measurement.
{"formula": "Na2GaVF8", "space_group": "Cmmm", "property": "effective masses", "method": {"name": "r²SCAN+U without spin–orbit coupling or phonons, as the bare bands' conductivity masses, averaged over each edge's carriers at 300 K", "program": "The DFT code and BoltzTraP2 26.3.1"}, "notes": ["A carrier's mass is the harmonic mean over directions.", "The distance to the next band is the least at one k-point, among the states within 0.1 eV of the edge.", "A density-of-states mass is that of one band with both spins which would hold as many carriers.", "The moments are held in their order, which a real crystal may have lost at 300 K. Another order, even of nearly the same energy, can halve or double a heavy mass.", "Values are capped at 50 mₑ. A heavier mass is only rough, and the interpolation's noise can make it far too light.", "These masses can depend strongly on the U, and with the same U two codes differed by a quarter in one of our tests. Real carriers in such a crystal may hop as small polarons, which are left out.", "Coordinates of k are in the reciprocal axes of the conventional cell.", "The remaining notes are on the crystal's structure and ground state.", "In our tests on five chlorides and bromides, the gap in r²SCAN with a U was up to 1.5 eV too narrow. We have tested no fluoride, whose gap may be several eV too narrow.", "r²SCAN+U can choose the wrong magnetic order, or give one to a crystal that really has none."], "caution": "Some of these results are doubtful; see the notes after them.", "values": {"electron_mass_mₑ": "over 50", "electron_masses_by_direction_mₑ": {"along a": "over 50", "along b": "over 50", "along c": "over 50"}, "electron_density_of_states_mass_mₑ": 30, "effective_density_of_conduction_states_at_300_K_per_cm3": 4.2e+21, "conduction_bottom_at": "zone-boundary point k = (0.5, 0.5, 0)", "distance_to_the_next_conduction_band_of_its_spin_eV": 1.67, "distance_to_the_conduction_bottom_of_the_other_spin_eV": 1.26, "hole_mass_mₑ": "over 50", "hole_masses_by_direction_mₑ": {"along a": 34, "along b": "over 50", "along c": "over 50"}, "hole_density_of_states_mass_mₑ": 14, "effective_density_of_valence_states_at_300_K_per_cm3": 1.4e+21, "valence_top_at": "Γ", "distance_to_the_next_valence_band_of_its_spin_eV": 0.66, "distance_to_the_valence_top_of_the_other_spin_eV": "over 3"}, "structure": {"cell": {"a": 6.855, "b": 7.12, "c": 6.197}, "sites": [["Na", "4k", 0, 0, 0.2463], ["Ga", "2b", 0.5, 0, 0], ["V", "2c", 0.5, 0, 0.5], ["F", "4g", 0.2342, 0, 0], ["F", "4h", 0.2268, 0, 0.5], ["F", "8n", 0, 0.3253, 0.2452]], "relaxed_in": "r²SCAN+U (U = 1 eV on V)", "starting_structure": "a calculated one from the Alexandria database"}, "ground_state": {"method": "r²SCAN+U", "program": "dft", "energy_above_hull_meV_per_atom": 25, "magnetic_order": "ferromagnetic", "kind_of_order_is_decided_in_this_method": false}, "notes_on_the_results": {"notes": ["Electrons, whose edge lies at the zone-boundary point k = (0.5, 0.5, 0): 70 mₑ along a, 360 along b and 5300 along c, with a harmonic mean of 170. Their density-of-states mass, that of one band with both spins which would hold as many carriers as all their valleys do, is 30.2 mₑ. At the edge's own wavevector, the next band of its spin lies 1.97 eV higher. Among the states within 0.1 eV of the edge, that vertical distance falls to about 1.67 eV. The other spin's edge lies about 1.26 eV higher.", "Holes, whose edge lies at Γ: 33.9 mₑ along a, 54 along b and 91 along c, with a harmonic mean of 51. Their density-of-states mass, that of one band with both spins which would hold as many carriers as all their valleys do, is 14.5 mₑ. At the edge's own wavevector, the next band of its spin lies 0.81 eV lower. Among the states within 0.1 eV of the edge, that vertical distance falls to about 0.66 eV. The other spin's edge lies about 3.17 eV lower.", "HSE06 puts the conduction bottom near k = (0.67, 0, 0), so the electrons' masses may differ from these.", "The gap of these bands, 1.78 eV, is well under HSE06's, 3.64, but HSE06 can overstate the gaps of such compounds, so either may be the nearer.", "The remaining notes are on the crystal's structure and ground state.", "The magnetic order is undecided, since the lowest states are too close to rank with confidence."], "on_the_method": {"known_error": "We have no test on magnets or on bands as narrow as its electrons' and holes', whose masses depend strongly on the functional and the U, and whose real carriers often hop as small polarons."}}, "run_times": {"this_property": ["r²SCAN+U single point with band energies, 4 runs (12 atoms, 256 k-points, spin-polarised): from 7 s (bands at 40 k-points) to 31 s (bands at 320 k-points) on 16 vCPUs, summing to 81 s.", "BoltzTraP2, band interpolation and Boltzmann transport (12 atoms, 2 bands, 75 irreducible k-points): 3 s on 4 vCPUs (Intel Xeon).", "Together these used 22 vCPU-minutes."]}}